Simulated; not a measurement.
{"formula": "ZnGeF6", "space_group": "Fm-3m", "property": "band gap under pressure", "method": {"name": "r²SCAN, from cells of slightly less and more volume with the shape and atoms relaxed, at 0 K", "program": "dft", "known_error": "In our tests of r²SCAN on nine mostly stiff crystals without moments, the gap's dE/d ln V was on average 1.0 eV from the measured one and its dE/dP 7 meV per GPa, though a soft crystal's error per GPa can be many times that."}, "notes": ["The remaining notes are on the crystal's structure and ground state.", "The gap of a halide in r²SCAN is typically 25 to 35% too narrow, by our tests."], "caution": "The crystal's structure or ground state is in some doubt; see the notes after the results.", "structure": {"cell": {"a": 7.608}, "sites": [["Zn", "4a", 0, 0, 0], ["Ge", "4b", 0.5, 0.5, 0.5], ["F", "24e", 0.2639, 0, 0]], "relaxed_in": "r²SCAN", "starting_structure": "a calculated one from the Open Quantum Materials Database"}, "values": {"gap_slope_with_pressure_meV_per_GPa": 20.3, "gap_slope_with_log_volume_eV": -2.03, "least_direct_gap_slope_with_log_volume_eV": -2.03, "hydrostatic_bulk_modulus_GPa": 99.8}, "ground_state": {"method": "r²SCAN", "program": "dft", "energy_above_hull_meV_per_atom": 28, "band_gap_eV": 5.18, "magnetic_order": "none"}, "notes_on_the_results": {"notes": ["With 2% less and more volume (steps of 0.02 in ln V), and the shape and atoms relaxed, the pressure changes by +2.11 and −1.89 GPa, which is a bulk modulus of 99.8 GPa.", "The r²SCAN gap changes by +42 meV when squeezed and by −39 meV when stretched, so dE/d ln V is −2.03 eV and dE/dP is 20.3 meV per GPa.", "The gap stays direct, so the least direct gap has nearly the same slope.", "The remaining notes are on the crystal's structure and ground state.", "The crystal lies 28 meV per atom above another structure of this formula, one built by analogy with a form of ZnSnF₆, in space group R-3."]}, "run_times": {"this_property": ["r²SCAN relaxation in a fixed cell, 3 runs (8 atoms, 7×7×7 k-mesh): from 4 s (2 steps) to 10 s (3 steps) on 4 vCPUs (AMD EPYC), summing to 24 s.", "r²SCAN single point with band energies, 3 runs (8 atoms, 5×5×5 k-mesh, bands at 20 k-points): 5 to 6 s each on 4 vCPUs (AMD EPYC), summing to 17 s.", "Together these used 2.7 vCPU-minutes."]}}